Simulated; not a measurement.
{"formula": "MgRuRhSb", "space_group": "F-43m", "property": "Bader charges", "method": {"name": "r²SCAN, with Bader's analysis of the density", "program": "our DFT code", "known_error": "In our tests on over 100 crystals, our DFT code's and VASP's mean charges of an element differed by 0.01 e in the median, and by about 0.3 e at most, in perchlorates, where our DFT code's match a calculation with all the electrons."}, "notes": ["A Bader charge is not an oxidation state: in a salt it's usually smaller, and in an alloy it also counts how the atoms share the space.", "Our own script averages the atoms' charges, and gives any maximum of the density on a bond between two like atoms of a non-metal or metalloid to those atoms.", "Electrons between the atoms, as in an electride, count as an atom's unless the density has a maximum there.", "The values leave out spin–orbit coupling."], "structure": {"cell": {"a": 6.267}, "sites": [["Mg", "4a", 0, 0, 0], ["Ru", "4c", 0.25, 0.25, 0.25], ["Rh", "4d", 0.75, 0.75, 0.75], ["Sb", "4b", 0.5, 0.5, 0.5]], "relaxed_in": "r²SCAN", "starting_structure": "a calculated one from the Alexandria database"}, "values": {"mean_charges_e": {"Mg": 1.62, "Ru": -0.9, "Rh": -0.99, "Sb": 0.27}, "mean_basin_volumes_Å3": {"Mg": 5.0, "Ru": 19.4, "Rh": 19.2, "Sb": 17.8}}, "ground_state": {"method": "r²SCAN", "program": "our DFT code", "energy_above_hull_meV_per_atom": 59, "magnetic_order": "none"}, "run_times": {"this_property": ["Our DFT code, r²SCAN single point with Bader charges (4 atoms, 15×15×15 k-mesh): 15 s on 4 vCPUs (AMD EPYC)."]}}